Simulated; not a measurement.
{"material": "amorphous Sb₄₁Te₅₉", "nominal_atomic_percent": {"Sb": 41.0, "Te": 59.0}, "how_its_cells_were_made": "A learned potential (a NEP) cooled 6 melts of about 100 atoms (starting temperature 1200 K) at 2.1 K/ps, under 0.3 GPa, and another, PET-MAD, annealed them. VASP, in r²SCAN+rVV10 without spin, then relaxed each glass's atoms and volume at 0 K. The melts were cooled under a load, which was chosen to bring six trial glasses near their measured densities. So fast a quench leaves more disorder than a real glass has, and the composition may really crystallise or unmix.", "remarks": ["Some of these results are doubtful; see the notes after them."], "cell": "Number 4 of 5. One cell's values scatter about the glass's.", "atoms_in_the_cell": {"Sb": 40, "Te": 58}, "structure": {"method": "A learned potential's quench, last relaxed in r²SCAN+rVV10 by our DFT code.", "cubic_cell_side_angstrom": 15.187, "positions_angstrom": {"Sb": [[6.65, 10.06, 13.03], [0.45, 3.88, 12.18], [6.77, 1.77, 14.04], [2.25, 3.59, 14.47], [3.85, 14.61, 8.69], [2.12, 2.31, 10.39], [10.06, 9.19, 12.76], [13.2, 4.24, 6.42], [0.08, 14.69, 9.41], [11.78, 13.08, 13.18], [0.39, 11.05, 11.56], [1.52, 1.87, 4.88], [12.26, 2.41, 9.82], [4.41, 4.05, 10.26], [7.69, 6.08, 11.4], [0.12, 7.85, 15.15], [6.54, 12.65, 5.89], [7.01, 7.32, 3.31], [4.32, 12.63, 14.83], [12.16, 12.23, 1.89], [8.3, 2.14, 10.04], [8.7, 10.0, 8.95], [10.91, 0.75, 13.46], [8.78, 14.81, 3.46], [7.97, 2.99, 5.41], [12.78, 0.66, 4.16], [1.8, 5.48, 7.06], [4.77, 11.88, 9.4], [11.06, 12.68, 6.18], [9.23, 6.74, 6.93], [5.26, 7.8, 7.4], [13.47, 6.91, 11.59], [11.1, 6.44, 0.12], [15.09, 10.6, 7.16], [12.22, 3.63, 2.63], [10.94, 8.96, 4.12], [4.97, 4.25, 4.48], [0.86, 11.62, 2.91], [0.88, 14.86, 13.88], [4.65, 7.11, 15.06]], "Te": [[5.4, 0.0, 6.4], [10.35, 0.23, 10.66], [13.13, 9.67, 2.47], [10.02, 3.94, 0.88], [3.94, 9.29, 13.14], [13.18, 0.63, 7.83], [4.94, 9.16, 2.19], [12.76, 4.91, 13.5], [7.26, 1.89, 2.9], [3.13, 1.22, 12.83], [3.42, 3.13, 7.0], [1.67, 10.21, 0.54], [7.64, 8.98, 5.95], [6.49, 11.06, 0.84], [12.9, 9.27, 13.01], [0.22, 4.35, 4.5], [0.0, 0.58, 2.42], [3.8, 6.83, 4.93], [3.16, 6.5, 9.47], [4.34, 11.06, 6.62], [6.11, 12.76, 12.43], [9.8, 11.48, 11.1], [13.63, 12.46, 10.03], [10.48, 3.74, 8.11], [11.88, 10.13, 6.94], [2.14, 13.24, 11.93], [13.07, 7.07, 6.14], [4.95, 0.1, 0.47], [1.59, 13.85, 7.16], [14.25, 1.28, 12.38], [3.3, 2.68, 2.88], [11.04, 0.29, 1.89], [6.36, 8.94, 10.21], [14.25, 2.71, 0.85], [0.98, 7.29, 12.48], [2.05, 10.23, 9.36], [7.76, 6.87, 14.08], [14.09, 12.5, 14.65], [6.04, 5.03, 1.76], [1.24, 9.56, 4.88], [9.05, 3.64, 12.28], [9.89, 0.85, 5.79], [8.54, 14.85, 14.53], [10.16, 11.73, 15.09], [12.9, 6.29, 2.34], [6.89, 5.45, 7.84], [6.09, 0.98, 11.35], [13.54, 13.22, 4.94], [3.15, 13.12, 2.73], [9.81, 11.59, 3.8], [9.1, 8.49, 1.8], [4.52, 4.69, 13.11], [2.11, 6.17, 1.09], [14.75, 4.38, 8.77], [7.6, 12.71, 8.53], [9.46, 5.23, 4.48], [14.87, 7.95, 8.17], [10.16, 7.29, 10.58]]}}, "density": {"method": "The volume that VASP's r²SCAN+rVV10 gave after the learned potential's quench.", "known_error": "It was about 4% under the measured density in 32 chalcogenide glasses and films.", "g_per_cm3": 5.82}, "thermal_conductivity": {"method": "Calculated by the harmonic theory of Allen and Feldman, in r²SCAN+rVV10 without spin, by our plane-wave PAW DFT code. That relaxed the cell's atoms again at its volume, to 0.003 eV/Å, and found its force constants by perturbation theory, at 300 eV and Γ. They were interpolated to 4×4×4 wavevectors, with the long-ranged forces of the Born charges. A mode's diffusivity sums its couplings to the others by the heat flux, and we gave that sum's delta function a Gaussian's standard deviation of 0.26 meV, which is four spacings of the lower half of the modes. The modes have Bose–Einstein statistics, and the structure is frozen at every temperature. Anharmonicity, the long free paths of sound waves, any electrons' heat and a film's interfaces are left out.", "known_error": "It usually reads low, and it failed its check on changes. For about 35 chalcogenide glasses and films at room temperature, it gave a median of about 0.75 of the measured value, and 0.6 to 1.15 for eight in ten. Most bulk selenides read about 0.7, as did Ge₂Sb₂Te₅, the best-measured film, while one laboratory's films and two Te-rich glasses mostly read high. It followed the changes among bulk Ge–Ga–Se glasses, but among like tellurides it did worse than assuming none. Other temperatures are unchecked, and many such glasses soften or crystallise below 600 K.", "cautions": ["Some of these results are doubtful; see the notes after them."], "at_300_k_w_per_m_k": 0.157, "along_x_y_and_z_at_300_k_w_per_m_k": [0.157, 0.159, 0.154], "by_temperature_w_per_m_k": {"100 K": 0.147, "150 K": 0.153, "200 K": 0.155, "250 K": 0.156, "300 K": 0.157, "400 K": 0.157, "500 K": 0.157, "600 K": 0.158}, "notes_on_the_results": {"cautions": ["In this cell, some interpolated modes away from Γ are imaginary, and are left out."]}}, "dielectric_response": {"method": "Perturbation theory in r²SCAN+rVV10 by our DFT code, on one shifted k-point, with the ions' part from the harmonic modes at Γ. One soft mode can dominate that part in a cell.", "known_error": "These weren't checked against measurements, and defect levels in a quenched cell's gap can inflate them. In 99 chalcogenide cells the electronic constant was a median 6% above that of a method in VASP, and the static one 9%. In this cell, the program warned that the k-points may be too few for this response.", "electronic_dielectric_constant": 19.8, "static_dielectric_constant": 49.2, "mean_born_charges_e": {"Sb": 3.05, "Te": -2.1}}, "notes_on_the_results": {"remarks": ["5 of the 6 melts showed Bragg peaks at first, and ended amorphous only when cooled again, faster.", "1 of the 6 melts ended with crystallites or stacked layers, and is left out."]}, "run_times": ["r²SCAN+rVV10 relaxation, perturbation theory with a field and Allen–Feldman sums in our DFT code (98 atoms): 3,271 s on 16 vCPUs (AMD EPYC)."]}